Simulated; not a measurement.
{"material": "amorphous La₀.₆Y₀.₄O₁.₅ on GaN", "family": "amorphous insulators on GaN and silicon carbide", "design": {"channel": "GaN", "host": "La", "guest": "Y", "share": 0.4, "nitrogen": 0}, "what": "one cell of amorphous La₀.₆Y₀.₄O₁.₅", "formula": "La23Y15O57", "method": "Quenched from the melt with the learned potential PET-MAD, which also gave the vibrations, and relaxed with its cell in r²SCAN (our DFT code). The gap with vibrations is from one snapshot, so its difference from the gap at rest is noisy. A gap is at Γ. It passes over one filled level for every 20 anions, and up to as many empty ones that are spread over fewer than ten atoms. The optical permittivity is from r²SCAN in VASP.", "check_against_measurements": {"summary": "Barriers for holes were compared with 18 photoemission values from three groups, mostly of simple oxides on GaN. A change of insulator within one group's values was 0.63 eV off, against 1.03 eV for predicting no change, but among the metal oxides alone it was hardly better than predicting no change. Barriers for electrons failed the same check (1.6 eV off, no better than no change), and oxynitrides, the interface's own dipole and the other properties are unchecked.", "properties": {"barrier for holes": {"bar": "missed, with an error in a change of 0.63 eV, where 0.5 was allowed and predicting no change gives 1.03", "least_change_taken_as_resolved": "0.65 eV"}}, "failed": {"barrier for electrons": "an error in a change of 1.63 eV, against a bar of 0.50 and 1.60 for predicting no change"}}, "known_limit": "Against 12 measured cases on GaN and SiC, ten of this method's conduction edges were within about 0.8 eV, as often high as low. MgO's was about 3 eV too low, and that of an oxide of Al and Ti 1.5 eV too high. So a change in the barrier for electrons between insulators was no better than predicting none.", "caveats": ["By our own rule, a cell is partly crystallised if its cations' strongest Bragg peak is over half a perfect crystal's. Glassy ones have 0.15 to 0.4 of it, and some lie between.", "The hybrid's gaps of these glasses can miss those of real films by about 2 eV either way. Silica's is 9.9 eV against a measured 8.9 (Afanas'ev and Stesmans, 2000), and MgO's barriers on GaN are 2.3 eV for holes and 0.1 for electrons, against a measured 1.2 and 2.8 (Supardan and colleagues, 2019)."], "quench_ps": 14.1, "partly_crystallised": false, "density_g_cm3": 5.777, "optical_permittivity_zz": 4.151, "gap_ev": {"r2scan": 3.915, "hse06": 4.897, "dielectric_dependent_pbe0": 5.558, "dielectric_dependent_pbe0_with_vibrations": 5.402}, "cations": {"La": {"anions_around": 6.391, "median_bond_angstrom": 2.47}, "Y": {"anions_around": 6.133, "median_bond_angstrom": 2.28}}, "largest_force_left_ev_angstrom": 0.044, "structure_from_learned_potential": {"lattice_angstrom": [[11.579, 0.0, 0.0], [0.0, 11.579, 0.0], [0.0, 0.0, 11.579]], "sites_fractional": [["O", 0.3179, 0.5177, 0.5326], ["La", 0.3546, 0.0517, 0.0714], ["O", 0.7627, 0.6697, 0.0082], ["O", 0.5312, 0.7188, 0.2002], ["La", 0.9298, 0.5312, 0.6774], ["O", 0.8342, 0.0735, 0.5022], ["O", 0.1659, 0.6023, 0.3117], ["O", 0.5119, 0.5762, 0.0051], ["O", 0.2777, 0.3541, 0.3208], ["O", 0.7571, 0.4094, 0.0561], ["O", 0.528, 0.4426, 0.3406], ["O", 0.7665, 0.9353, 0.9542], ["O", 0.9642, 0.5417, 0.1675], ["La", 0.7297, 0.0691, 0.3072], ["La", 0.938, 0.0251, 0.0773], ["La", 0.8701, 0.8765, 0.5259], ["O", 0.0676, 0.2717, 0.126], ["Y", 0.99, 0.5642, 0.3885], ["O", 0.5232, 0.3265, 0.1265], ["O", 0.7208, 0.1718, 0.8398], ["La", 0.5944, 0.7269, 0.5811], ["La", 0.2728, 0.0602, 0.5741], ["La", 0.8324, 0.7997, 0.8207], ["Y", 0.1402, 0.2001, 0.2935], ["O", 0.9657, 0.918, 0.7098], ["Y", 0.4018, 0.1949, 0.8022], ["O", 0.3086, 0.5228, 0.1215], ["O", 0.5148, 0.1219, 0.9503], ["O", 0.4297, 0.7257, 0.4483], ["O", 0.7729, 0.5491, 0.3071], ["Y", 0.4039, 0.4119, 0.995], ["La", 0.1263, 0.8772, 0.271], ["O", 0.2549, 0.749, 0.8939], ["La", 0.1325, 0.9387, 0.8433], ["O", 0.1171, 0.1861, 0.4938], ["O", 0.245, 0.9008, 0.4408], ["La", 0.3614, 0.5575, 0.3392], ["Y", 0.7032, 0.327, 0.7343], ["O", 0.7794, 0.2672, 0.3583], ["O", 0.9865, 0.0981, 0.8884], ["O", 0.6338, 0.2554, 0.5751], ["O", 0.088, 0.4617, 0.9816], ["Y", 0.4038, 0.8255, 0.7935], ["Y", 0.8714, 0.0935, 0.742], ["O", 0.313, 0.8651, 0.1892], ["O", 0.0784, 0.6007, 0.553], ["Y", 0.1649, 0.5715, 0.8539], ["La", 0.6273, 0.8606, 0.0961], ["Y", 0.4263, 0.4692, 0.6815], ["O", 0.3086, 0.2497, 0.9633], ["O", 0.2267, 0.1092, 0.7757], ["Y", 0.1385, 0.4582, 0.1734], ["O", 0.7932, 0.4789, 0.8227], ["La", 0.6884, 0.4279, 0.4588], ["Y", 0.617, 0.9968, 0.8487], ["O", 0.4765, 0.028, 0.7154], ["La", 0.3588, 0.7152, 0.0683], ["O", 0.1013, 0.4312, 0.7353], ["La", 0.626, 0.589, 0.8554], ["La", 0.2489, 0.7237, 0.5537], ["O", 0.7888, 0.914, 0.2084], ["O", 0.3054, 0.1186, 0.2535], ["La", 0.4405, 0.9035, 0.3488], ["O", 0.6425, 0.9012, 0.4667], ["La", 0.8666, 0.7269, 0.1963], ["Y", 0.8991, 0.5301, 0.9791], ["La", 0.8788, 0.338, 0.202], ["La", 0.1177, 0.252, 0.9158], ["La", 0.6213, 0.5254, 0.1717], ["O", 0.1683, 0.0246, 0.0178], ["O", 0.6129, 0.5139, 0.6407], ["O", 0.8834, 0.4437, 0.5081], ["O", 0.6072, 0.7857, 0.7914], ["La", 0.1794, 0.3797, 0.5555], ["O", 0.7837, 0.1639, 0.1308], ["O", 0.981, 0.6514, 0.847], ["Y", 0.9222, 0.2451, 0.4909], ["O", 0.3325, 0.4935, 0.8403], ["O", 0.5375, 0.3595, 0.8408], ["O", 0.7297, 0.9722, 0.6972], ["O", 0.0061, 0.8342, 0.1103], ["La", 0.4436, 0.2485, 0.3137], ["O", 0.3446, 0.2946, 0.6455], ["O", 0.8844, 0.2674, 0.6734], ["O", 0.8022, 0.7164, 0.6313], ["O", 0.4656, 0.883, 0.9692], ["Y", 0.653, 0.2415, 0.0133], ["O", 0.022, 0.0511, 0.2666], ["O", 0.4222, 0.676, 0.6857], ["Y", 0.608, 0.0651, 0.5729], ["O", 0.9616, 0.7635, 0.3716], ["O", 0.451, 0.0826, 0.4609], ["O", 0.2594, 0.882, 0.6837], ["O", 0.5538, 0.0162, 0.2116], ["O", 0.0329, 0.3682, 0.3465]]}, "structure_after_r2scan": {"lattice_angstrom": [[11.644, 0.044, -0.082], [0.044, 11.147, 0.052], [-0.082, 0.052, 12.05]], "sites_fractional": [["O", 0.3225, 0.5073, 0.5335], ["La", 0.348, 0.0546, 0.0697], ["O", 0.7669, 0.6744, 0.0044], ["O", 0.5317, 0.7291, 0.1933], ["La", 0.9258, 0.5225, 0.6799], ["O", 0.8367, 0.0736, 0.4979], ["O", 0.1644, 0.6136, 0.3106], ["O", 0.5039, 0.5844, 0.9981], ["O", 0.2767, 0.3546, 0.3073], ["O", 0.7536, 0.414, 0.0514], ["O", 0.5267, 0.4361, 0.3317], ["O", 0.765, 0.9432, 0.9474], ["O", 0.9628, 0.5396, 0.1575], ["La", 0.739, 0.0637, 0.3074], ["La", 0.9432, 0.0239, 0.0815], ["La", 0.8716, 0.8758, 0.5343], ["O", 0.0673, 0.2753, 0.1319], ["Y", 0.0041, 0.5632, 0.4017], ["O", 0.5232, 0.3265, 0.1144], ["O", 0.7196, 0.1784, 0.8363], ["La", 0.5972, 0.7313, 0.5917], ["La", 0.2848, 0.0595, 0.5741], ["La", 0.8329, 0.8008, 0.8216], ["Y", 0.1392, 0.2023, 0.2987], ["O", 0.965, 0.9223, 0.7147], ["Y", 0.3978, 0.1941, 0.8069], ["O", 0.312, 0.5216, 0.1212], ["O", 0.5182, 0.1179, 0.9471], ["O", 0.4404, 0.7199, 0.4535], ["O", 0.7657, 0.5361, 0.2915], ["Y", 0.4002, 0.4152, 0.9905], ["La", 0.1247, 0.8669, 0.2831], ["O", 0.2505, 0.7486, 0.8914], ["La", 0.132, 0.9404, 0.8362], ["O", 0.1217, 0.1877, 0.4968], ["O", 0.2519, 0.8985, 0.4448], ["La", 0.3571, 0.5491, 0.344], ["Y", 0.6982, 0.3341, 0.7287], ["O", 0.7774, 0.2681, 0.3605], ["O", 0.9819, 0.104, 0.8919], ["O", 0.6375, 0.2607, 0.5727], ["O", 0.0959, 0.4686, 0.9843], ["Y", 0.4003, 0.8215, 0.7987], ["Y", 0.8718, 0.1018, 0.7481], ["O", 0.3069, 0.8595, 0.1986], ["O", 0.0885, 0.5884, 0.5621], ["Y", 0.1615, 0.5718, 0.851], ["La", 0.6252, 0.8753, 0.0864], ["Y", 0.4319, 0.4678, 0.6826], ["O", 0.3096, 0.245, 0.9661], ["O", 0.2265, 0.1126, 0.7767], ["Y", 0.1392, 0.4623, 0.1703], ["O", 0.7953, 0.4775, 0.825], ["La", 0.6853, 0.4315, 0.4525], ["Y", 0.6185, 1.0, 0.8383], ["O", 0.4764, 0.0321, 0.7093], ["La", 0.3515, 0.7212, 0.0695], ["O", 0.0925, 0.417, 0.7497], ["La", 0.6286, 0.5882, 0.8644], ["La", 0.26, 0.7202, 0.5558], ["O", 0.7857, 0.9111, 0.1966], ["O", 0.3, 0.1125, 0.2492], ["La", 0.4444, 0.8976, 0.3434], ["O", 0.6522, 0.8995, 0.4687], ["La", 0.8628, 0.7184, 0.2039], ["Y", 0.9004, 0.5307, 0.9777], ["La", 0.8731, 0.3458, 0.206], ["La", 0.1174, 0.2535, 0.9238], ["La", 0.6109, 0.5246, 0.1661], ["O", 0.1674, 0.0257, 0.0085], ["O", 0.6168, 0.5149, 0.64], ["O", 0.8804, 0.4536, 0.5054], ["O", 0.604, 0.7899, 0.7945], ["La", 0.1817, 0.3711, 0.5828], ["O", 0.7854, 0.165, 0.1314], ["O", 0.9802, 0.6509, 0.8437], ["Y", 0.9222, 0.248, 0.4893], ["O", 0.3232, 0.4775, 0.8302], ["O", 0.5386, 0.3684, 0.8373], ["O", 0.7307, 0.9776, 0.6934], ["O", 0.0085, 0.8293, 0.1276], ["La", 0.4462, 0.2376, 0.2966], ["O", 0.3523, 0.2854, 0.6485], ["O", 0.8803, 0.2765, 0.6669], ["O", 0.8022, 0.7142, 0.6405], ["O", 0.4527, 0.8807, 0.9698], ["Y", 0.6581, 0.2407, 0.0096], ["O", 0.0172, 0.0517, 0.2695], ["O", 0.4212, 0.6727, 0.6888], ["Y", 0.6099, 0.0687, 0.5677], ["O", 0.9544, 0.7592, 0.3799], ["O", 0.4562, 0.0826, 0.4553], ["O", 0.2619, 0.88, 0.6838], ["O", 0.5542, 0.0282, 0.2155], ["O", 0.0275, 0.3675, 0.3482]]}, "run_times": ["r²SCAN and HSE06 on the channel's crystal in our DFT code (4 atoms): 11 s on 16 vCPUs (Intel Xeon).", "melt, quench and vibrations of the glass with PET-MAD, 6 runs (95 atoms): 1,026 to 1,241 s each on 4 vCPUs (AMD EPYC, Intel Xeon).", "r²SCAN relaxation of the glass in our DFT code, 6 runs (95 atoms): 117 to 526 s each on 16 vCPUs (AMD EPYC).", "levels of the glass in our DFT code, once with HSE06 and twice with dielectric-dependent PBE0, 6 runs (95 atoms): 269 to 451 s each on 16 vCPUs (AMD EPYC).", "melt and quench of the insulator on the channel with PET-MAD, 10 runs (277 atoms): 645 to 2,089 s each on 16 vCPUs (AMD EPYC, Intel Xeon).", "r²SCAN relaxation of the stack in our DFT code, 10 runs (367 atoms): 422 to 1,436 s each on 16 vCPUs (AMD EPYC, Intel Xeon)."]}